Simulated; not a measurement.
{"formula": "CuScAs2O7", "space_group": "C2", "property": "refractive index and optical absorption", "method": {"name": "r²SCAN by independent particles, moved to HSE06's gap, without excitons, local fields, phonons or spin–orbit coupling", "program": "dft", "known_error": "In our tests on 54 crystals with direct gaps over 1.2 eV, it missed the refractive index measured below the gap by 3% on average, while Abbe numbers were about a quarter too high, and absorption near the edge was often only half the measured."}, "notes": ["The onsets share the error of HSE06's gap. In our tests on 80 compounds of Cu or Ag, HSE06 missed the measured gap by 0.35 eV on average, and was usually too narrow.", "The remaining notes are on the crystal's structure and ground state.", "r²SCAN binds monovalent Cu in oxides too weakly against divalent Cu and the metal, by about 0.1 eV for each Cu atom in our test against measurement. So it makes Cu₂O unstable against CuO and Cu, though the real one is stable.", "r²SCAN puts Cu's and Ag's filled d levels too high, so such a compound's gap is typically 0.8 to 1.5 eV too narrow, and can close."], "caution": "Some of these results are doubtful; see the notes after them.", "values": {"refractive_index_at_long_wavelengths": 1.91, "electronic_permittivity": 3.65, "refractive_index_at_589_nm": 1.99, "refractive_index_at_589_nm_by_polarisation": {"at 28° from a": 1.86, "along b": 2.02, "at 42° from c": 2.08}, "birefringence_at_long_wavelengths": 0.156, "birefringence_at_589_nm": 0.224, "abbe_number": null, "onset_of_direct_absorption_at_1_per_μm_eV": 2.61, "onset_above_band_gap_eV": 0.48, "onset_of_direct_absorption_at_10_per_μm_eV": 3.26, "direct_absorption_at_589_nm_per_μm": 0, "efficiency_of_an_ideal_solar_cell_0.5_μm_thick_by_direct_absorption_percent": 9.1}, "structure": {"cell": {"a": 6.86, "b": 8.476, "c": 4.922, "beta": 103.93}, "sites": [["Cu", "2a", 0, 0, 0], ["Sc", "2a", 0, 0.6251, 0], ["As", "4c", 0.2104, 0.2865, 0.4104], ["O", "2b", 0, 0.2044, 0.5], ["O", "4c", 0.1155, 0.8075, 0.2853], ["O", "4c", 0.1559, 0.4624, 0.2656], ["O", "4c", 0.246, 0.1485, 0.1795]], "relaxed_in": "r²SCAN", "starting_structure": "a calculated one from the Open Quantum Materials Database"}, "ground_state": {"method": "r²SCAN", "program": "dft", "energy_above_hull_meV_per_atom": 60, "magnetic_order": "none"}, "notes_on_the_results": {"notes": ["Every transition is moved up by 1.59 eV, which makes the least direct gap 2.36 eV, as in HSE06. The band gap in HSE06 is 2.13 eV, and without phonons nothing is absorbed between the two.", "The transition across r²SCAN's least direct gap, at Γ, is weak: its Kane energy 2|p|²/m is 0.01 eV, as a mean over polarisations. No transition at that point up to 3.0 eV higher has a mean Kane energy of 1 eV.", "Some polarisation reaches 1 per μm at 2.51 eV, and at 3.18 eV all of them do, a spread of 0.67 eV. The first polarisation lies at 35° from c and the last at 38° from a, 73° apart.", "Up to 9 eV, the mean ε₂, smoothed, has peaks of 1.7 at 3.4 eV, 1.5 at 4.1 eV and 3.8 at 8.2 eV.", "The mean index rises by 0.0971 from 656 to 486 nm, for an Abbe number of 10.2, which doesn't count, since the crystal absorbs at or near those wavelengths.", "Sunlight (AM1.5G) offers 11.9 mA/cm² above the band gap of 2.13 eV, of which a film 500 nm thick on a mirror, with no reflection at its front, absorbs 5.5 by direct transitions. With only the radiative loss of a perfect absorber with that gap, a film's efficiency would be 9.1%. That is as uncertain as the absorption near the edge.", "The shift exceeds the gap that it corrects, so the strength of the absorption near the edge is uncertain. Local fields, which are strong in a molecule or a molecular ion, would lower the index most along its bonds, and can halve the birefringence."]}, "run_times": {"this_property": ["HSE06 single point with band energies (11 atoms, 135 k-points, bands at 6 k-points): 48 s on 16 vCPUs (AMD EPYC).", "r²SCAN single point with independent-particle optics, 2 runs (11 atoms, 288 k-points): 50 s (1 k-point for the optics, 20 empty bands) and 6.5 min (37 empty bands) on 4 vCPUs (AMD EPYC).", "Together these used 42 vCPU-minutes."]}}